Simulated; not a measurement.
{"formula": "Sc7Pd2Se2", "space_group": "Imm2", "property": "surface energy and work function", "of": {"face": "(0 1 1)", "terminations": ["Sc, with Sc at 0.12 Å and Se at 0.35 Å beneath it as cut", "Sc, with Sc at 0.68 Å and Se at 0.96 Å beneath it as cut"]}, "method": {"name": "r²SCAN on a slab", "program": "our DFT code", "known_error": "In our r²SCAN tests, work functions were 0.2 eV too low on average and up to 0.7 (37 faces of 16 crystals), and five elements' mean surface energies within 21% of measurement; compounds' are untested."}, "notes": ["The surface stress is rough: in our test on one face of a metal, it went from 0.8 to 1.9 N/m with the mesh and the thickness.", "The slab's two sides differ, so its energy and stress are their means, and any pair of numbers is in the order of the terminations.", "The slab is bare and stoichiometric. A learned potential (PET-OMat) chose its cut and starting positions, from which r²SCAN relaxed it, with its middle held. A reconstruction may have been missed, and no other thickness was tried."], "structure": {"cell": {"a": 3.669, "b": 14.144, "c": 8.776}, "sites": [["Sc", "2a", 0, 0, 0], ["Sc", "4d", 0, 0.1206, 0.4053], ["Sc", "4d", 0, 0.3198, 0.6203], ["Sc", "4d", 0, 0.3645, 0.2527], ["Pd", "4d", 0, 0.238, 0.9253], ["Se", "2a", 0, 0, 0.6548], ["Se", "2b", 0, 0.5, 0.754]], "relaxed_in": "r²SCAN", "starting_structure": "a calculated one, made by putting other elements into a structure from the Materials Project or the Crystallography Open Database and relaxing it with the learned potential PET-OMat", "slab": {"atoms": 22, "thickness_A": 14.9, "surface_cell": {"a": 3.67, "b": 8.52, "gamma": 77.6}}}, "values": {"mean_surface_energy_J_per_m2": 0.95, "work_function_eV": [2.99, 2.79], "mean_tensile_surface_stress_averaged_over_directions_N_per_m": 1.2, "outer_atoms_move_out_from_slab_middle_A": [{"Sc": -0.05}, {"Sc": -0.13}]}, "ground_state": {"method": "r²SCAN", "program": "our DFT code", "energy_above_hull_meV_per_atom": 10, "magnetic_order": "none"}, "repeats": [{"of": "a slab", "report": ["VASP repeated this slab, with its atoms where our DFT code left them. Its figures, with our DFT code's in brackets, are: surface energy 0.95 J/m² (0.95 J/m²); surface stress 1.2 N/m (1.2 N/m); work function 2.99 and 2.79 eV (2.99 and 2.79 eV).", "Its runs were for 2 slabs together."]}], "notes_on_the_results": {"notes": ["The cut breaks 22.9 Sc–Sc (3.22 to 3.56 Å), 9.8 Sc–Se (2.77 to 2.83 Å) and 6.5 Sc–Pd (2.92 to 3.39 Å) bonds per nm², for the two new faces together."]}, "run_times": {"this_property": ["The learned potential PET-OMat, first guess at the structure, which DFT may not use (11 atoms): 12 s on 4 vCPUs (AMD EPYC).", "The learned potential PET-OMat, screening and relaxations of candidate slabs, 3 runs (at most 112 atoms): from 32 s (1 face) to 3.9 min (15 faces) on 16 vCPUs, summing to 5.3 min.", "Our DFT code, r²SCAN relaxation in a fixed cell, 4 runs (cell with vacuum): from 41 s (22 atoms, 50 k-points, 6 steps) to 3.1 min (66 atoms, 15 k-points, 5 steps) on 16 vCPUs, summing to 6.2 min.", "Our DFT code, r²SCAN single point, 8 runs: from 58 s (11 atoms, 945 k-points) to 5.3 min (22 atoms, 600 k-points) on 16 vCPUs, summing to 19 min.", "Together these used 8.3 vCPU-hours.", "These runs were for 4 cuts of its faces together."]}}